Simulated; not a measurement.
{"formula": "ScPS4", "space_group": "P2_1/c", "property": "effective masses", "method": {"name": "r²SCAN+rVV10 without spin–orbit coupling or phonons, as the bare bands' conductivity masses, averaged over each edge's carriers at 300 K", "program": "The DFT code and BoltzTraP2 26.3.1", "known_error": "In our tests against HSE06 with spin–orbit coupling, r²SCAN's mean masses were 8% off for the electrons of 12 semiconductors and 13% off for the holes of nine, which were mostly too light."}, "notes": ["The layers lie in the bc plane.", "A carrier's mass is the harmonic mean over directions.", "The distance to the next band is the least at one k-point, among the states within 0.1 eV of the edge.", "The remaining notes are on the crystal's structure and ground state.", "The gap in r²SCAN+rVV10 is typically 20 to 30% too narrow, by our tests."], "structure": {"cell": {"a": 7.952, "b": 6.361, "c": 12.188, "beta": 121.79}, "sites": [["Sc", "4e", 0.0598, 0.1735, 0.1663], ["P", "4e", 0.1939, 0.2275, 0.4645], ["S", "4e", 0.0953, 0.7259, 0.5876], ["S", "4e", 0.2281, 0.5442, 0.8862], ["S", "4e", 0.2504, 0.0518, 0.8658], ["S", "4e", 0.3673, 0.2425, 0.657]], "relaxed_in": "r²SCAN+rVV10", "starting_structure": "a calculated one from the Open Quantum Materials Database"}, "values": {"electron_mass_mₑ": 2.3, "electron_masses_by_direction_mₑ": {"along b": 1.6, "at 3° from c": 1.7, "at 3° from the normal to the bc plane": 9.5}, "electron_mass_within_layers_mₑ": 1.6, "electron_density_of_states_mass_mₑ": 2.4, "effective_density_of_conduction_states_at_300_K_per_cm3": 9.6e+19, "conduction_bottom_at": "Γ", "distance_to_the_next_conduction_band_eV": 0.06, "hole_mass_mₑ": 1.6, "hole_masses_by_direction_mₑ": {"along b": 1.1, "at 13° from c": 1.2, "at 13° from the normal to the bc plane": 7.2}, "hole_mass_within_layers_mₑ": 1.2, "hole_density_of_states_mass_mₑ": 2.2, "effective_density_of_valence_states_at_300_K_per_cm3": 8e+19, "valence_top_at": "Γ", "distance_to_the_next_valence_band_eV": 0.11}, "ground_state": {"method": "r²SCAN+rVV10", "program": "dft", "energy_above_hull_meV_per_atom": 0, "magnetic_order": "none"}, "run_times": {"this_property": ["r²SCAN+rVV10 single point with band energies, 6 runs (24 atoms, 18 k-points): from 6 s (bands at 5 k-points) to 41 s (bands at 320 k-points) on 16 vCPUs (AMD EPYC), summing to 2.5 min.", "BoltzTraP2, band interpolation and Boltzmann transport (24 atoms, 8 bands, 478 irreducible k-points): 18 s on 4 vCPUs (AMD EPYC).", "Together these used 41 vCPU-minutes."]}}